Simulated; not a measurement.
{"formula": "Cs4K2BiAs", "space_group": "P-6m2", "property": "refractive index and optical absorption", "method": {"name": "r²SCAN+rVV10 by independent particles, moved to HSE06's gap, without excitons, local fields, phonons or spin–orbit coupling", "program": "dft", "known_error": "In our test on PbTe, whose gap spin–orbit coupling nearly closes, this method falsely made it a solar cell of 28% efficiency."}, "notes": ["If p, d or f levels of Bi form a band edge, spin–orbit coupling mixes them, which can brighten a weak or forbidden transition, though not one that parity forbids, and can shrink the spread between polarisations.", "The onsets share the error of HSE06's gap. In our tests on 56 compounds of Tl, Pb or Bi, HSE06 without spin–orbit coupling missed the measured gap by 0.5 eV on average, and was usually too wide.", "The remaining notes are on the crystal's structure and ground state.", "The ground state's two gaps alone don't show whether spin–orbit coupling has inverted the bands.", "Without spin–orbit coupling, the gap in r²SCAN+rVV10 of a compound of Pb, Bi or Po can be far wider than the real one, as it is in PbTe and Bi₂Te₃.", "With spin–orbit coupling a gap in r²SCAN+rVV10 is usually too narrow, unless the bands are inverted, so it needn't be nearer the real one than the gap without."], "caution": "Some of these results are doubtful; see the notes after them.", "structure": {"cell": {"a": 6.096, "c": 11.75}, "sites": [["Cs", "2g", 0, 0, 0.3403], ["Cs", "2h", "1/3", "2/3", 0.1739], ["K", "1e", "2/3", "1/3", 0], ["K", "1f", "2/3", "1/3", 0.5], ["Bi", "1a", 0, 0, 0], ["As", "1d", "1/3", "2/3", 0.5]], "relaxed_in": "r²SCAN+rVV10", "starting_structure": "a calculated one from the Open Quantum Materials Database"}, "values": {"refractive_index_at_long_wavelengths": 2.69, "electronic_permittivity": 7.22, "refractive_index_at_589_nm": 1.47, "refractive_index_at_589_nm_by_polarisation": {"across c": 0.83, "along c": 2.34}, "birefringence_at_long_wavelengths": 0.084, "birefringence_at_589_nm": 1.51, "abbe_number": null, "onset_of_direct_absorption_at_1_per_μm_eV": 0.92, "onset_above_band_gap_eV": 0.38, "onset_of_direct_absorption_at_10_per_μm_eV": 1.63, "direct_absorption_at_589_nm_per_μm": 29, "efficiency_of_an_ideal_solar_cell_0.5_μm_thick_by_direct_absorption_percent": 12.6}, "ground_state": {"method": "r²SCAN+rVV10", "program": "dft", "energy_above_hull_meV_per_atom": 17, "magnetic_order": "none"}, "notes_on_the_results": {"notes": ["Spin–orbit coupling takes much of HSE06's least direct gap, so this spectrum, which lacks it, may be far from the real one.", "Every transition is moved up by 0.22 eV, which makes the least direct gap 0.70 eV, as in HSE06. The band gap in HSE06 is 0.54 eV, and without phonons nothing is absorbed between the two.", "The transition across r²SCAN+rVV10's least direct gap, at Γ, is weak: its Kane energy 2|p|²/m is 0.02 eV, as a mean over polarisations (0.02 across c and 0.00 along c). That is summed over the 2 transitions within about 0.03 eV of the lowest. The first transition at that point whose mean Kane energy is 1 eV or more lies 0.34 eV higher.", "Some polarisation reaches 1 per μm at 0.81 eV, and at 1.06 eV all of them do, a spread of 0.24 eV. By axis, it is first reached at 1.06 eV across c and 0.81 eV along c.", "Up to 8 eV, the mean ε₂, smoothed by 0.1 eV, has peaks of 10 at 1.9 eV, 9.0 at 3.6 eV and 2.4 at 6.1 eV.", "Light of 589 nm lies above the direct gap, so the index there is the real part of a complex one, which we haven't tested and which can change fast with the wavelength. The mean index doesn't rise from 656 nm to 486, where it is 3.33 and 1.61, so it has no Abbe number.", "Sunlight (AM1.5G) offers 65.4 mA/cm² above the band gap of 0.54 eV, of which a film 500 nm thick on a mirror, with no reflection at its front, absorbs 50.5 by direct transitions. With only the radiative loss of a perfect absorber with that gap, a film's efficiency would be 12.6%.", "Spin–orbit coupling, which is left out, narrows the least direct gap by 0.37 eV, and may move the onsets by as much. A solar cell's efficiency could be far from this one.", "Spin–orbit coupling may invert these bands, which would make this spectrum's edge false."]}, "run_times": {"this_property": ["HSE06 single point with band energies (8 atoms, 75 k-points, bands at 5 k-points): 61 s on 16 vCPUs (Intel Xeon).", "r²SCAN+rVV10 single point with independent-particle optics (8 atoms, 108 k-points, 104 bands, k·p interpolation between the k-points): 40 s on 4 vCPUs (Intel Xeon).", "r²SCAN+rVV10 single point with independent-particle optics (8 atoms, 108 k-points, 1 k-point for the optics, 13 empty bands): 20 s on 4 vCPUs (Intel Xeon).", "Together these used 20 vCPU-minutes."]}}